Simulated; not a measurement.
{"formula": "Ba4FeTi2O10", "space_group": "Cmce", "property": "magnetic ground state among collinear orders", "method": {"name": "r²SCAN+U (U = 2.5 eV on Fe and 1.4 eV on Ti)", "program": "dft", "known_error": "On oxides and halides with a U in our tests, it told rightly whether a magnet has a net moment or is an antiferromagnet in 158 of 184, missed measured ordered moments by 0.3 μB on average, and gave an order to 10 of 11 that really have none. Its competing phases and elements may have used one too. Put on one zero, their energies agreed within 0.13 meV per atom in nine of ten, but about one magnetic run in fifty ended in another state."}, "notes": ["The moments are spins alone, and a site's is that within a sphere whose radius is about 0.4 of its atom's shortest bond.", "A label such as O2 counts that element's sites, in the structure's order.", "In our tests on oxides, the gap in r²SCAN with a U missed measured ones by 0.5 eV on average, and was about as often too wide as too narrow."], "caution": "Some of these results are doubtful; see the notes after them.", "values": {"magnetic_order": "ferromagnetic", "kind_of_order_is_decided_in_this_method": false, "net_moment_μB_per_formula_unit": 2.0, "magnetisation_T": 0.094, "site_moments_μB": {"Fe": 1.84, "O2": 0.04, "O4": -0.03}, "list_of_orders": [{"order": "spins opposed in all of the Fe–Fe pairs at 5.78 Å, half at 7.06 Å and half at 7.27 Å", "energy_meV_per_magnetic_atom": -0.3}, {"order": "spins opposed in none of the Fe–Fe pairs at 5.78 Å, none at 7.06 Å and all at 7.27 Å", "energy_meV_per_magnetic_atom": 0.0}, {"order": "parallel spins", "energy_meV_per_magnetic_atom": 0}, {"order": "spins opposed in none of the Fe–Fe pairs at 5.78 Å, half at 7.06 Å and all at 7.27 Å", "energy_meV_per_magnetic_atom": 0.0}]}, "structure": {"cell": {"a": 5.778, "b": 13.341, "c": 12.882}, "sites": [["Ba", "8f", 0, 0.034, 0.362], ["Ba", "8f", 0, 0.2379, 0.1013], ["Fe", "4a", 0, 0, 0], ["Ti", "8f", 0, 0.1318, 0.8476], ["O", "8e", 0.25, 0.3815, 0.25], ["O", "8f", 0, 0.036, 0.1402], ["O", "8f", 0, 0.2336, 0.3577], ["O", "16g", 0.221, 0.1026, 0.9651]], "relaxed_in": "r²SCAN+U (U = 2.5 eV on Fe and 1.4 eV on Ti)", "starting_structure": "a guess, made by putting other elements into another crystal's structure, and relaxing or resizing it with learned potentials"}, "ground_state": {"method": "r²SCAN+U", "program": "dft", "energy_above_hull_meV_per_atom": 8}, "notes_on_the_results": {"notes": ["By their coarse meshes of k-points, the list's energies can be several meV off.", "The lowest orders that were compared lie within 1 meV per magnetic atom of each other, so in this method the crystal would order only below about 10 K, if at all, unless other pairs of spins couple more strongly.", "The magnetic order is undecided, since the lowest states are too close to rank with confidence. One of them has opposed spins and no net moment, and the values are for another.", "No state is clearly lower than this one, of those found from 13 collinear starts. The list's distances and energies, per Fe, are from rougher runs with fewer k-points, on the structure relaxed from parallel spins. With the full k-points, and relaxed only where that promised a gain, the best other state lies 0.3 meV per Fe lower. That is so slight that parallel spins are shown by convention. The gap depends on the order: in r²SCAN+U and on the same k-points, another state, with opposed spins and no net moment, has a gap that is 0.11 eV wider. The list leaves out further states, from 0.0 up.", "The electrons with a U may settle in several states, and this is the lowest that a search found in this cell. A run that starts from free atoms' orbitals, with high parallel spins, ends instead in another insulating state with moments of 3.3 μB. That lies 19 meV per atom above the lowest state that a search of the orbitals finds, with both on a starting guess that a learned potential had relaxed and DFT hadn't."]}}